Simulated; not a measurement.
{"formula": "Ag2ZnGeTe4", "space_group": "I-4", "property": "lattice thermal conductivity", "of": {"temperature_K": 300}, "method": {"name": "the phonons' Boltzmann equation with three-phonon, four-phonon and isotope scattering, and wave-like tunnelling between branches, on forces from r²SCAN+rVV10", "program": "The DFT code, phono3py 4.13 and FourPhonon 1.3, with our own scripts for the force constants", "known_error": "In our test of r²SCAN near 300 K on 44 crystals that are bonded in three dimensions, it lay typically 13% above single crystals' measured values and 50% above polycrystals', and one in ten was off by a factor of 2."}, "notes": ["The crystal is taken as perfectly ordered, and any mixing of its elements on one kind of site, as in a solid solution, would usually lower the conductivity, and greatly if their masses differ widely.", "The conductivity is a mean over directions, for the perfect lattice as it is at 0 K, whether or not that survives to this temperature.", "The force constants were fitted to the forces in 178 randomly displaced supercells, with Born charges found by perturbation theory with r²SCAN.", "The strongest bonds set the cubic forces' share, which says little of a loosely held atom.", "The carriers' medians are weighted by the heat that each mode carries, and that of the free path needn't be the product of the other two. These medians follow whichever modes still carry the heat, so more scattering can raise them.", "Branches are counted from the lowest at each wavevector.", "The phonons' mesh has 1,210 wavevectors, and a listed mode's share of the heat is that of all its equivalent wavevectors together. The modes nearest Γ also stand for the longer waves that the mesh misses, so their shares, and those of the lowest frequencies, depend on the mesh. The four-phonon rates are sampled at random, so the lifetime and share of a mode that is scattered mostly that way can be far off.", "Tunnelling between branches is in the conductivity, and is left out of the shares of the heat and of the medians.", "The grains' walls are taken to scatter every phonon. The values by axis within one grain have the bulk crystal's tunnelling.", "An element's sites are numbered in the order in which the structure lists them.", "Wavevectors q are in the reciprocal axes of the conventional cell.", "The values leave out spin–orbit coupling.", "The remaining notes are on the crystal's structure and ground state.", "The ground state's two gaps alone don't show whether spin–orbit coupling has inverted the bands.", "r²SCAN+rVV10 puts Cu's and Ag's filled d levels too high, so such a compound's gap is typically 0.6 to 1.1 eV too narrow, and can close.", "With spin–orbit coupling a gap in r²SCAN+rVV10 is usually too narrow, unless the bands are inverted, so it needn't be nearer the real one than the gap without."], "values": {"conductivity_W_per_m_K": 1.2, "conductivity_by_axis_W_per_m_K": {"a": 1.2, "b": 1.2, "c": 1.2}, "isotopically_pure_conductivity_W_per_m_K": 1.2, "conductivity_in_100_nm_grains_W_per_m_K": 0.81, "conductivity_by_axis_within_one_100_nm_grain_W_per_m_K": {"a": 0.85, "b": 0.85, "c": 0.73}, "frequency_below_which_heat_is_carried_in_100_nm_grains_cm-1": {"50%": 32, "90%": 80}, "percent_of_heat_by_the_lowest_three_branches_in_100_nm_grains": 50, "lattice_thermal_diffusivity_mm2_per_s": 0.92, "isochoric_heat_capacity_MJ_per_m3_K": 1.34, "heat_carriers": {"median_free_path_nm": 42, "median_speed_km_per_s": 1.6, "median_lifetime_ps": 25, "percent_of_heat_capacity_that_carries_half_the_heat": 0.53}, "frequency_below_which_heat_is_carried_cm-1": {"50%": 20, "90%": 73}, "percent_of_heat_by_frequency_cm-1": {"0 to 10": 14, "10 to 20": 36, "20 to 30": 13, "30 to 40": 12, "40 to 50": 7, "50 to 60": 5, "60 to 70": 3, "70 to 80": 4, "80 to 90": 3, "over 90": 4}, "percent_of_heat_by_branch": {"1": 29, "2": 24, "3": 12, "4": 3, "5": 11, "6": 4, "7 to 24": 16}, "modes_that_carry_the_most_heat": [{"branch": 2, "at": "q = (1/11, 0, 0)", "equivalent_wavevectors": 4, "frequency_cm-1": 9, "speed_km_per_s": 1.9, "lifetime_ps": 180, "percent_of_heat": 5.2}, {"branch": 3, "at": "q = (0, 0, 1/5)", "equivalent_wavevectors": 2, "frequency_cm-1": 17, "speed_km_per_s": 3.1, "lifetime_ps": 100, "percent_of_heat": 4.9}, {"branch": 1, "at": "q = (1/11, 0, 1/5)", "equivalent_wavevectors": 8, "frequency_cm-1": 9, "speed_km_per_s": 1.2, "lifetime_ps": 160, "percent_of_heat": 4.1}, {"branch": 3, "at": "q = (1/11, 0, 0)", "equivalent_wavevectors": 4, "frequency_cm-1": 16, "speed_km_per_s": 3.2, "lifetime_ps": 41, "percent_of_heat": 3.7}, {"branch": 1, "at": "q = (1/11, 0, 0)", "equivalent_wavevectors": 4, "frequency_cm-1": 8, "speed_km_per_s": 1.8, "lifetime_ps": 120, "percent_of_heat": 3.3}, {"branch": 2, "at": "q = (1/11, 0, 1/5)", "equivalent_wavevectors": 8, "frequency_cm-1": 14, "speed_km_per_s": 1.8, "lifetime_ps": 62, "percent_of_heat": 3.3}, {"branch": 1, "at": "q = (1/11, 1/11, 1/5)", "equivalent_wavevectors": 8, "frequency_cm-1": 12, "speed_km_per_s": 1.3, "lifetime_ps": 99, "percent_of_heat": 2.4}, {"branch": 2, "at": "q = (1/11, 1/11, 1/5)", "equivalent_wavevectors": 8, "frequency_cm-1": 13, "speed_km_per_s": 1.4, "lifetime_ps": 71, "percent_of_heat": 2.1}], "heat_capacity_weighted_anharmonic_linewidth_percent_of_frequency": 4.0, "cubic_forces_at_classical_thermal_displacements_percent_of_harmonic": 23, "four_phonon_percent_of_heat_carrying_phonons_scattering": 27, "tunnelling_percent_of_conductivity": 7}, "structure": {"cell": {"a": 6.319, "c": 12.005}, "sites": [["Ag", "2a", 0, 0, 0], ["Ag", "2c", 0, 0.5, 0.25], ["Zn", "2b", 0, 0, 0.5], ["Ge", "2d", 0, 0.5, 0.75], ["Te", "8g", 0.2305, 0.2534, 0.6242]], "relaxed_in": "r²SCAN+rVV10", "starting_structure": "a calculated one, made by putting other elements into a structure from the Materials Project or the Crystallography Open Database and relaxing it with the learned potential PET-OMat"}, "ground_state": {"method": "r²SCAN+rVV10", "program": "dft", "energy_above_hull_meV_per_atom": 0, "magnetic_order": "none"}, "notes_on_the_results": {"notes": ["The conductivity would be 45% higher without four-phonon scattering, and 1% lower in the relaxation-time approximation.", "Our own correction for the longest sound waves, which phono3py's mesh samples poorly, gives 14% of the conductivity.", "Tunnelling isn't calculated again for the mean values without four-phonon scattering, with one isotope of each element and in grains, but is held at 0.09 W/(m K).", "By the fitted force constants, the lowest optical mode at Γ is 24 cm⁻¹, moving the atoms mostly perpendicular to c, with 51% of its kinetic energy on Ag (29% on Ag2 and 23% on Ag1) and 43% on Te; and the lowest mode of the waves that double the cell, at the zone-boundary point q = (0, 0, 1), is 25 cm⁻¹, with 56% of its kinetic energy on Ag (30% on Ag2 and 25% on Ag1) and 44% on Te. Under 40 cm⁻¹ the fit can be off by tens of cm⁻¹, and can hide a weak instability.", "A separate calculation of its harmonic spectrum, by frozen waves, found no imaginary mode at its own wavevectors."]}, "run_times": {"this_property": ["Drawing of randomly displaced supercells: 1 s on 4 vCPUs (AMD EPYC).", "r²SCAN+rVV10 single point, 182 runs: from 13 s (32 atoms, 16 k-points) to 69 s (40 atoms, 32 k-points) on 16 vCPUs, summing to 1.7 h.", "r²SCAN DFPT permittivity and Born charges with their ground state (8 atoms, 147 k-points, further k-points of its own for the field's response): 3.0 min on 4 vCPUs (Intel Xeon 6975P-C).", "phono3py and FourPhonon, phonon Boltzmann transport with three-phonon scattering and randomly sampled four-phonon processes, after a fit of force constants to given forces (8 atoms, 1,210 three-phonon q-points): 3.4 min on 16 vCPUs (AMD EPYC).", "Together these used 28 vCPU-hours."]}}